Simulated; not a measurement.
{"formula": "MoN", "space_group": "P6_3/mmc", "property": "pair of antisites", "of": {"defect": "Mo and N on each other's sites", "charge": 0}, "method": {"name": "r²SCAN supercell, relaxed in a fixed cell", "program": "dft", "known_error": "It wasn't checked against measurement; in seven tests a larger cell changed it by up to 0.34 eV, and may change it by more where the two atoms aren't neighbours or leave their sites."}, "notes": ["The remaining notes are on the crystal's structure and ground state.", "A measured crystal that otherwise matches it is reported with a distortion to a lower symmetry, which the calculated one lacks."], "caution": "The crystal's structure or ground state is in some doubt; see the notes after the results.", "structure": {"cell": {"a": 2.847, "c": 5.673}, "sites": [["Mo", "2a", 0, 0, 0], ["N", "2c", "1/3", "2/3", 0.25]], "relaxed_in": "r²SCAN", "starting_structure": "a calculated one from the Materials Project"}, "values": {"energy_to_exchange_two_nearby_atoms_eV": null}, "ground_state": {"method": "r²SCAN", "program": "dft", "energy_above_hull_meV_per_atom": 60, "magnetic_order": "none"}, "notes_on_the_results": {"notes": ["Its energy isn't settled. The crystal itself has a lower form, into which the defect lets it relax. With both atoms back on their own sites, the supercell of 64 atoms relaxes to 27 meV per atom under the crystal, or 1.74 eV in all. There Mo has moved furthest, by 0.14 Å, and to within 0.1 Å the space group is P2_1/c. In a supercell of 64 atoms that repeats every 9.4 Å, the calculation gave 12.22 eV for the exchange of Mo–N (3.58 Å). The swap is set against the supercell relaxed without it, which lies 1.74 eV under the undistorted crystal. A lone swap's energy in this crystal may be very different, so nothing here counts as a value. A learned potential (PET-OMat) finds the crystal itself ready to distort, as DFT does, so DFT started from the undistorted crystal. Other minima weren't looked for, and one may be lower.", "The remaining notes are on the crystal's structure and ground state.", "Another structure of this formula, a measured one (COD 1532798) in space group P6_3mc, lies 27 meV per atom below the crystal."]}, "run_times": {"this_property": ["The learned potential PET-OMat, relaxations of a supercell with an antisite pair, 2 runs (64 atoms, 1 defect position): 26 to 33 s each on 16 vCPUs (AMD EPYC).", "r²SCAN relaxation in a fixed cell, 3 runs (64 atoms, 3×3×3 k-mesh): from 2.0 min (8 steps) to 4.3 min (20 steps) on 16 vCPUs (AMD EPYC), summing to 10 min.", "r²SCAN single point, 6 runs (64 atoms): from 87 s (3×3×3 k-mesh, spin-polarised) to 4.1 min (6×6×6 k-mesh) on 16 vCPUs (AMD EPYC), summing to 15 min.", "r²SCAN single point, 2 runs (4 atoms): 6 s (432 k-points) and 14 s (3,456 k-points) on 4 vCPUs (AMD EPYC).", "Together these used 6.9 vCPU-hours.", "Its runs, timed or not, include those on the perfect crystal."]}}